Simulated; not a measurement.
{"formula": "Sr2CrNpO6", "space_group": "P-1", "property": "electric field gradients and quadrupole couplings", "method": {"name": "r²SCAN+U (U = 1 eV on Cr and 1 eV on Np)", "program": "dft", "known_error": "In our tests on 74 crystals, none a known magnet or with a U, 83 quadrupole couplings lay typically 10% from the measured ones, but small ones can be far off, and in four salts with nearly degenerate d orbitals Fe's Mössbauer splittings were mostly 1.6 to 3 times too large."}, "notes": ["The gradients are for atoms at rest. Vzz is the tensor's principal value of largest size. A coupling is the size of eQVzz/h, for the isotope's tabulated quadrupole moment Q (Stone, IAEA, INDC(NDS)-0833, 2021). A site's number counts its element's sites in the structure's order.", "Spin–orbit coupling is left out, which can move the gradients at and beside Np. In our tests it moved some heavy elements' by next to nothing, and Bi's in Bi₂Se₃ by over half.", "The gradients are those of the magnetic state, whose order, uneven filling of the orbitals or slight distortion can give a site a gradient or an asymmetry that the structure's symmetry forbids. Where it makes a site's atoms differ, the largest is given. An NQR line leaves out the hyperfine field of that order, which would split it.", "The remaining notes are on the crystal's structure and ground state.", "The crystal's structure is within 0.1 Å of space group C2/m.", "The ground state's moments on neptunium are the spins alone, without the orbital moments that spin–orbit coupling brings. The real moments on neptunium, and their order, may be quite different, or they may vanish.", "In our tests on oxides, the gap in r²SCAN with a U missed measured ones by 0.5 eV on average, and was about as often too wide as too narrow.", "With spin–orbit coupling a gap in r²SCAN+U is usually too narrow, so it needn't be nearer the real one than the gap without.", "r²SCAN+U can choose the wrong magnetic order, or give one to a crystal that really has none.", "With a U, an order of the d orbitals can distort a crystal far more than it really does."], "caution": "The crystal's structure or ground state is in some doubt; see the notes after the results.", "values": {"sites": {"Sr": {"Vzz_1e21_V_per_m2": -3.8, "asymmetry": 0.43, "isotope": "87Sr", "quadrupole_coupling_size_MHz": 28.0, "highest_NQR_line_MHz": 4.6}, "Cr": {"Vzz_1e21_V_per_m2": -0.46, "asymmetry": 0.51, "isotope": "53Cr", "quadrupole_coupling_size_MHz": 1.67, "highest_NQR_line_MHz": 0.87}, "Np": {"Vzz_1e21_V_per_m2": null}, "O1": {"Vzz_1e21_V_per_m2": 2.8, "asymmetry": 0.34, "Vzz_axis": "along its bonds to Cr and Np", "isotope": "17O", "quadrupole_coupling_size_MHz": 1.73, "highest_NQR_line_MHz": 0.509}, "O2": {"Vzz_1e21_V_per_m2": 2.83, "asymmetry": 0.64, "Vzz_axis": "towards a neighbouring Cr", "isotope": "17O", "quadrupole_coupling_size_MHz": 1.75, "highest_NQR_line_MHz": 0.491}, "O3": {"Vzz_1e21_V_per_m2": 3.06, "asymmetry": 0.23, "Vzz_axis": "towards a neighbouring Cr", "isotope": "17O", "quadrupole_coupling_size_MHz": 1.89, "highest_NQR_line_MHz": 0.562}}}, "structure": {"cell": {"a": 5.694, "b": 5.745, "c": 5.748, "alpha": 90.88, "beta": 119.63, "gamma": 119.13}, "sites": [["Sr", "2i", 0.4936, 0.24, 0.7495], ["Cr", "1a", 0, 0, 0], ["Np", "1g", 0, 0.5, 0.5], ["O", "2i", 0.0091, 0.7995, 0.2818], ["O", "2i", 0.0738, 0.3143, 0.2438], ["O", "2i", 0.4848, 0.2059, 0.1984]], "relaxed_in": "r²SCAN+U (U = 1 eV on Cr and 1 eV on Np)", "starting_structure": "a calculated one, made by putting other elements into a structure from the Materials Project or the Crystallography Open Database and relaxing it with the learned potential PET-OMat"}, "ground_state": {"method": "r²SCAN+U", "program": "dft", "energy_above_hull_meV_per_atom": 14, "magnetic_order": "antiferromagnetic"}, "notes_on_the_results": {"notes": ["In 10²¹ V/m², Vzz comes out as +14.3 (asymmetry 0.77) at Np. That isn't given as a value, since the f shell may be partly filled, and this calculation can't be relied on for which of its orbitals are filled.", "By Löwdin's projections, O1's p orbital along the axis of Vzz holds 1.57 electrons, and the two across it 1.67 each on average; O2's p orbital along the axis of Vzz holds 1.56 electrons, and the two across it 1.66 each on average; O3's p orbital along the axis of Vzz holds 1.56 electrons, and the two across it 1.67 each on average. These counts move charge from anions to cations, so they compare only between sites with like neighbours, and to about 0.03 electron. In our tests an imbalance of under 0.2 electron followed the gradient poorly.", "The remaining notes are on the crystal's structure and ground state.", "The crystal's relaxation began in space group I4/m with 10 atoms in the primitive cell, and didn't keep that symmetry.", "The electrons with a U may settle in several states, and this is the lowest that a search found in this cell."]}, "run_times": {"this_property": ["r²SCAN+U single point with electric field gradients (20 atoms, 240 k-points, spin-polarised): 2.3 min on 16 vCPUs (Intel Xeon).", "r²SCAN+U single point (20 atoms, 240 k-points, spin-polarised): 2.6 min on 16 vCPUs (Intel Xeon).", "Together these used 78 vCPU-minutes."]}}